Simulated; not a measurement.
{"formula": "LiPb2GaBr6", "space_group": "R3", "property": "orbital make-up of the electronic states", "method": {"name": "r²SCAN+rVV10, with Löwdin's projections of the states", "program": "our DFT code", "known_error": "In our tests on 61 crystals, our DFT code and VASP agreed within 0.05 eV on a centre and 1 point on a share nine times in ten, but another choice of orbitals often changes a share by 10 to 60% of itself, and typically moves a centre by 0.1 eV, or by 0.3 for an early metal's d and 0.7 for a metal's p."}, "notes": ["Our DFT code projects the states on free atoms' orbitals, made orthogonal by Löwdin's method, and our own script averages over energy, so counts and shares are approximate.", "A shell's centre is the mean energy of the middle 80% of its filled states, over all its element's atoms, and its marks are the means around their 10% and 90% points. Its count includes its share of the bonds, so a formally empty shell has one too.", "Energies are from the valence-band top, and states are counted down to −17 eV. A shell may have gaps between its marks, so its centre is a mean and needn't be a level. Weight in a distant band can pull a mark far out, and the centre too.", "The shares of the highest filled and the lowest empty state are means over any states that are degenerate with them. Those within 0.3 eV can differ, since a flatter band nearby can outweigh that state.", "The rest of the states lies in shells that aren't named, such as most elements' outer s, or in no orbital, as between the atoms. Most metals' empty p shells aren't projected on, so their neighbours' counts and shares take in part of that weight.", "These states are calculated without spin–orbit coupling, which would split Br 4p and Pb 6p.", "The remaining notes are on the crystal's structure and ground state.", "Without spin–orbit coupling, the gap in r²SCAN+rVV10 of a halide of Tl or Pb is typically about 10% too narrow.", "With spin–orbit coupling a gap in r²SCAN+rVV10 is usually too narrow, so it needn't be nearer the real one than the gap without."], "values": {"filled_shells": {"Pb 6s": {"electrons_per_atom": 2.0, "centre_eV": -7.13, "lower_mark_eV": -8.4, "upper_mark_eV": -1.4}, "Pb 6p": {"electrons_per_atom": 1.3, "centre_eV": null, "lower_mark_eV": null, "upper_mark_eV": -2.2}, "Ga 4s": {"electrons_per_atom": 2.0, "centre_eV": -2.92, "lower_mark_eV": -5.0, "upper_mark_eV": -0.2}, "Ga 4p": {"electrons_per_atom": 0.9, "centre_eV": null, "lower_mark_eV": null, "upper_mark_eV": -1.9}, "Br 4p": {"electrons_per_atom": 5.4, "centre_eV": -2.36, "lower_mark_eV": -3.8, "upper_mark_eV": -1.2}}, "shares_within_0.3_eV_of_the_valence_band_top_percent": {"Br 4p": 57, "Ga 4s": 38, "Pb 6s": 1, "Pb 6p": 1, "Ga 4p": 1, "the rest": 2}, "shares_within_0.3_eV_of_the_conduction_band_bottom_percent": {"Pb 6p": 70, "Br 4p": 10, "Ga 4p": 8, "the rest": 12}, "shares_of_the_highest_filled_state_percent": {"Br 4p": 57, "Ga 4s": 35, "Pb 6s": 3, "Pb 6p": 2, "Ga 4p": 1, "the rest": 2}, "shares_of_the_lowest_empty_state_percent": {"Pb 6p": 73, "Br 4p": 8, "Ga 4p": 7, "the rest": 12}}, "structure": {"cell": {"a": 7.378, "c": 20.359}, "sites": [["Li", "3a", 0, 0, 0], ["Pb", "3a", 0, 0, 0.192], ["Pb", "3a", 0, 0, 0.6829], ["Ga", "3a", 0, 0, 0.4927], ["Br", "9b", 0.0076, 0.7066, 0.0873], ["Br", "9b", 0.0338, 0.3481, 0.5952]], "relaxed_in": "r²SCAN+rVV10", "starting_structure": "a calculated one from the Alexandria database"}, "ground_state": {"method": "r²SCAN+rVV10", "program": "our DFT code", "energy_above_hull_meV_per_atom": 84, "magnetic_order": "none"}, "notes_on_the_results": {"notes": ["Part of Pb 6p lies far down, among the s bands, which pull its lower mark down to −14.4 eV, and can pull its centre too, which comes out at −4.34 eV, so neither is given as a value.", "Part of Ga 4p lies far down, among the s bands, which pull its lower mark down to −14.6 eV, and can pull its centre too, which comes out at −4.63 eV, so neither is given as a value."]}, "run_times": {"this_property": ["Our DFT code, r²SCAN+rVV10 single point with density of states (10 atoms, 4×4×4 k-mesh, 9×9×9 k-mesh for the density of states): 48 s on 16 vCPUs (Intel Xeon)."]}}